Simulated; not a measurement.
{"formula": "Na2Sr3PuO6", "space_group": "C2/m", "property": "band gap", "method": {"name": "HSE06, without phonons or spin–orbit coupling", "program": "dft", "known_error": "We have no test on such magnets, and in our tests on four magnetic dioxides of actinides HSE06 missed the measured gap by 0.3 eV on average."}, "notes": ["Whether the gap is direct is judged in the zone of the magnetic cell, which is twice as large as the crystal's primitive cell and folds its bands.", "Spin–orbit coupling, which is left out, splits a partly filled f shell, and may change this gap markedly.", "The remaining notes are on the crystal's structure and ground state.", "A partly filled 5f shell has several states in r²SCAN, and a calculation can end in one that is up to 0.1 eV per atom above the lowest, with another gap and another ranking of the magnetic orders.", "r²SCAN puts the filled 5f levels of plutonium too high and the empty ones too low, so the real gap may be much wider than r²SCAN's, as it was by 1.5 to 2 eV in our tests of three dioxides.", "r²SCAN can choose the wrong magnetic order, or give one to a crystal that really has none."], "caution": "The crystal's structure or ground state is in some doubt; see the notes after the results.", "values": {"band_gap_eV": 3.4, "gap_type": "indirect", "least_direct_gap_eV": 3.52, "band_gap_with_spin_orbit_eV": null}, "structure": {"cell": {"a": 6.135, "b": 10.59, "c": 6.071, "beta": 109.41}, "sites": [["Na", "4g", 0, 0.1656, 0], ["Sr", "2c", 0, 0, 0.5], ["Sr", "4h", 0, 0.326, 0.5], ["Pu", "2b", 0, 0.5, 0], ["O", "4i", 0.2835, 0, 0.2395], ["O", "8j", 0.2306, 0.3496, 0.2393]], "relaxed_in": "r²SCAN", "starting_structure": "a calculated one from the Alexandria database"}, "ground_state": {"method": "r²SCAN", "program": "dft", "energy_above_hull_meV_per_atom": 27, "band_gap_eV": 1.25, "band_gap_with_spin_orbit_eV": 1.25, "magnetic_order": "antiferromagnetic", "kind_of_order_is_decided_in_this_method": false}, "notes_on_the_results": {"notes": ["HSE06 with spin–orbit coupling isn't set up here for magnets. The change that the coupling makes in r²SCAN would leave a gap of 3.40 eV, but what it does to this partly filled shell there needn't hold in HSE06.", "The remaining notes are on the crystal's structure and ground state.", "The ground state's moments on plutonium are the spins alone, without the orbital moments that spin–orbit coupling brings. The real moments on plutonium, and their order, may be quite different, or they may vanish.", "The magnetic order is undecided, since the lowest states are too close to rank with confidence.", "The gap depends on the order: in r²SCAN and on the same k-points, another state, with a net moment of 4.0 μB per formula unit, has a gap that is 0.10 eV narrower."]}, "run_times": {"this_property": ["HSE06 single point with band energies, 2 runs (24 atoms, 18 k-points, bands at 6 k-points, spin-polarised): 12 to 13 min each on 16 vCPUs (Intel Xeon).", "PBEsol+U single point, 2 runs (24 atoms, 8 k-points, spin-polarised): 38 to 55 s each on 4 vCPUs (Intel Xeon).", "PBEsol+U search for the lowest filling of the orbitals (24 atoms, 8 k-points, spin-polarised, light settings): 2.0 min on 4 vCPUs (Intel Xeon).", "Together these used 7.0 vCPU-hours."]}}